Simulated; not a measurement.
{"formula": "Rb2AgNbO4", "space_group": "I-4", "property": "Bader charges", "method": {"name": "r²SCAN, with Bader's analysis of the density", "program": "our DFT code", "known_error": "In our tests on over 100 crystals, our DFT code's and VASP's mean charges of an element differed by 0.01 e in the median, and by about 0.3 e at most, in perchlorates, where our DFT code's match a calculation with all the electrons."}, "notes": ["A Bader charge is not an oxidation state: in a salt it's usually smaller, and in an alloy it also counts how the atoms share the space.", "Our own script averages the atoms' charges, and gives any maximum of the density on a bond between two like atoms of a non-metal or metalloid to those atoms.", "The remaining notes are on the crystal's structure and ground state.", "r²SCAN puts Cu's and Ag's filled d levels too high, so such a compound's gap is typically 0.8 to 1.5 eV too narrow, and can close."], "structure": {"cell": {"a": 6.417, "c": 7.562}, "sites": [["Rb", "2a", 0, 0, 0], ["Rb", "2c", 0, 0.5, 0.25], ["Ag", "2b", 0, 0, 0.5], ["Nb", "2d", 0, 0.5, 0.75], ["O", "8g", 0.1402, 0.3075, 0.6104]], "relaxed_in": "r²SCAN", "starting_structure": "a calculated one from the Alexandria database"}, "values": {"mean_charges_e": {"Rb": 0.85, "Ag": 0.63, "Nb": 2.61, "O": -1.24}, "mean_basin_volumes_Å3": {"Rb": 25.6, "Ag": 22.1, "Nb": 11.8, "O": 17.6}}, "ground_state": {"method": "r²SCAN", "program": "our DFT code", "energy_above_hull_meV_per_atom": 56, "magnetic_order": "none"}, "run_times": {"this_property": ["Our DFT code, r²SCAN single point with Bader charges (8 atoms, 256 k-points): 7 s on 4 vCPUs (AMD EPYC)."]}}